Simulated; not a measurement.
{"reaction": "In(OtBu)3 + H2O → In(OH)(OtBu)2 + tBuOH", "what": "Exchange of OtBu in tris(tert-butoxo)indium with H2O, in the gas", "ligands": {"OtBu": "tert-butoxo", "OH": "hydroxo"}, "about": "Each species is calculated as one uncharged molecule in vacuum, in its lowest form found, whatever its form in a real solid, liquid or vapour. Molecules are chosen to fill series, and some have never been made.", "series": ["Exchange of OtBu in M(OtBu)3 with H2O, in the gas", "Exchange of X in InX3 with H2O, in the gas", "Exchange of OtBu in In(OtBu)3 with a co-reactant, in the gas"], "method": {"program": "The DFT code, in Gaussian basis sets, with all electrons and scalar relativity (X2C).", "structures": "Shapes, conformers and spins were searched with the learned potential OrbMol-v2. The lowest few of each spin were then relaxed in PBE0-D3(BJ), which also gave the harmonic vibrations. That used x2c-TZVPPall on C and H, and the energies' basis on other atoms.", "energies": "Single points on those structures, each with a search for lower electronic states, in x2c-TZVPPall (quadruple zeta from K on) with added diffuse functions, and with no counterpoise correction. Open shells are unrestricted, and so is a singlet where that lowers it. Each species has the spin that is lowest in ωB97M-V, which is the main method. ωB97M(2) is a double hybrid.", "CCSD(T)": "On restricted Hartree–Fock orbitals, in x2c-TZVPPall, plus MP2's change on going to x2c-QZVPPall with added diffuse functions. Hf to Hg instead have cc-pwCVTZ-PP and cc-pwCVQZ-PP, with core potentials. The valence is correlated, with any shells just under it, and the rest is frozen. It isn't extrapolated to a complete basis.", "thermal_terms": "An ideal gas at 1 bar, of rigid rotors with PBE0-D3(BJ)'s unscaled harmonic vibrations. The entropy of modes under about 100 cm⁻¹ is damped by Grimme's formula. Only one conformer counts, so entropies and free energies of floppy molecules are rough. All the methods share these terms, and the spin–orbit shift.", "charges_and_bond_orders": "Intrinsic charges and spin populations come from the DFT code's own form of intrinsic atomic orbitals, and bond orders are Wiberg–Mayer indices in similar orbitals.", "spin_orbit_coupling": "Its shift is that of self-consistent two-component PBE0, in a triple-zeta basis with spin–orbit core potentials on heavy atoms. A light degenerate radical has its first-order lowering instead, and a free F, Cl or Br atom has its hydride's shift plus that lowering (an atom's from the DFT code's built-in PBE atom)."}, "check_against_measurements": "This reaction counts as unchecked, as the check had too few cases like it. On 30 measured exchange enthalpies (nearly all the mean, per ligand, of replacing all of a centre's halides, methyls or hydrides with HF or water), ωB97M-V is off by a mean of 5 kJ/mol (11%), and passes the marks that were set beforehand.", "check_of_the_search": "Of 139 random reactions that were searched again, with 2.5 times the effort and other random starts, 0 of 263 species and 2 of 32 saddles came out over 4 kJ/mol lower. The largest fall in a barrier was 41 kJ/mol (13%). The reaction enthalpies moved by a mean of 0.1 kJ/mol (0.04%). That leaves out 1 whose repeat hadn't ended.", "products_less_reactants": {"enthalpy_at_298_K_kJ_per_mol": {"ωB97M-V": 8.4, "PBE0-D3(BJ)": 7.5, "r²SCAN-D4": 8.3, "ωB97M(2)": 10.1, "CCSD(T)": 12.3}, "agreement": "The 5 values agree on its sign. They span 5 kJ/mol, or 57% of ωB97M-V's.", "its_parts_kJ_per_mol": {"ωB97M-V electronic energy": 7.3, "spin–orbit shift": 0.0, "PBE0-D3(BJ) zero-point energy": 5.3, "heating to 298 K": -4.1}, "PBE0-D3(BJ)_entropy_at_298_K_J_per_mol_K": 46, "ωB97M-V_Gibbs_energy_at_1_bar_kJ_per_mol": {"298 K": -5, "500 K": -17, "700 K": -30}, "D3(BJ)_dispersion's_part_of_PBE0's_value_kJ_per_mol": 11.1}, "barrier": {"path": "One step, in the reactant's spin, in which one molecule of the co-reactant binds to the centre, and passes a hydrogen to the leaving ligand's donor atom. No other mechanism was searched, and one may be faster. Any complex of the two reactants isn't calculated here. Where a Lewis acid meets a base such as NH3 or H2O, the barrier from their complex can be higher by 100 kJ/mol or more.", "search": "It's the lowest found in 48 tries with the learned potential OrbMol-v2, refined in PBE0-D3(BJ). Only the potential's own saddle, which lies close by, was followed downhill to both sides.", "check_against_measurements": "This kind of step is unchecked, as the check had no such case. A check on 9 measured activation energies (of β-hydride elimination from alkyls of B, Al and Ga, and of the decay of SiH4, Si2H6 and GeH4) missed its marks, as only 5 gave a saddle in PBE0. With ωB97M-V added for such saddles, 9 of the same cases give one, and ωB97M-V is off by a mean of 10 kJ/mol (6.3%), and most on Si2H6, whose saddle lies under its products. Its changes between like molecules are 83% off, and too few are clear for a verdict.", "notes": ["The saddle lies below the separate reactants, which first bind to each other.", "In enthalpy the saddle lies below the separate products, so parting those takes more than this barrier."], "from_the_separate_reactants_to_the_saddle_without_tunnelling": {"enthalpy_at_298_K_kJ_per_mol": {"ωB97M-V": -53.4, "PBE0-D3(BJ)": -55.3, "r²SCAN-D4": -61.2, "ωB97M(2)": -48.8}, "agreement": "The 4 values agree on its sign. They span 12 kJ/mol, or 23% of ωB97M-V's.", "its_parts_kJ_per_mol": {"ωB97M-V electronic energy": -48.0, "spin–orbit shift": 0.1, "PBE0-D3(BJ) zero-point energy": 0.1, "heating to 298 K": -5.6}, "PBE0-D3(BJ)_entropy_at_298_K_J_per_mol_K": -148, "ωB97M-V_Gibbs_energy_at_1_bar_kJ_per_mol": {"298 K": -9, "500 K": 21, "700 K": 51}, "D3(BJ)_dispersion's_part_of_PBE0's_value_kJ_per_mol": -12.4}, "saddle_in_PBE0-D3(BJ)": {"imaginary_wavenumber_cm⁻¹": 917, "breaking": [{"bond": "O–H", "length_Å": 1.205, "order": 0.43}, {"bond": "In–O", "length_Å": 2.139, "order": 0.45}], "forming": [{"bond": "O–H", "length_Å": 1.229, "order": 0.4}, {"bond": "In–O", "length_Å": 2.171, "order": 0.42}], "moving_hydrogen's_intrinsic_charge_e": 0.37, "centre's_intrinsic_charge_e": 1.3, "atoms_Å": "In 0.000 0.000 0.000; C 0.353 2.177 -2.597; C 1.487 2.078 -1.583; C 2.829 2.260 -2.278; C 1.308 3.133 -0.497; O 1.524 0.787 -1.002; H -0.618 2.084 -2.101; H 0.451 1.387 -3.345; H 0.364 3.140 -3.113; H 3.639 2.164 -1.554; H 2.898 3.242 -2.752; H 2.962 1.492 -3.042; H 1.340 4.143 -0.909; H 0.341 3.009 0.000; H 2.100 3.039 0.249; C -3.065 -0.106 1.813; C -2.598 1.273 1.369; C -1.750 1.922 2.449; C -3.781 2.157 1.007; O -1.789 1.156 0.195; H -3.698 -0.030 2.699; H -2.211 -0.743 2.059; H -3.644 -0.589 1.024; H -0.902 1.280 2.705; H -2.332 2.082 3.358; H -1.371 2.887 2.108; H -4.434 2.304 1.869; H -4.367 1.699 0.208; H -3.432 3.132 0.664; C 2.355 -2.158 0.907; C 1.526 -1.533 2.023; C 2.214 -0.276 2.543; C 1.323 -2.531 3.154; O 0.228 -1.214 1.549; H 3.339 -2.469 1.264; H 1.841 -3.034 0.507; H 2.515 -1.439 0.096; H 2.367 0.441 1.730; H 3.194 -0.502 2.970; H 1.602 0.194 3.316; H 2.278 -2.835 3.589; H 0.709 -2.086 3.938; H 0.810 -3.418 2.780; O -1.633 -0.630 -1.284; H -2.051 0.308 -0.655; H -1.557 -0.450 -2.223"}}, "rates": {"method": "Transition-state theory for this one path, with no tunnelling or recrossing, for a free precursor molecule in 100 Pa of the co-reactant. It's capped where the step or its reverse would outrun the collisions of hard spheres 5 Å across. Where the two bind by over about 90 kJ/mol, most of the precursor can be held as their complex, and reacts more slowly than this. It's the forward rate alone, in the high-pressure limit, so a small molecule at a reactor's pressure can be far slower, and a surface far faster. The rates aren't checked against measurements, and an error of 10 kJ/mol changes one 8-fold at 300 °C. The methods share their entropies, whose error can be tenfold too, and isn't in the spread.", "200 °C": "In every method it's at the cap that the reactants' meeting sets, 10^7.0 per s, so the energies don't limit it.", "300 °C": {"log10_of_the_rate_per_s": {"ωB97M-V": 6.9, "PBE0-D3(BJ)": 6.9, "r²SCAN-D4": 6.9, "ωB97M(2)": 6.7}, "spread_across_methods_in_powers_of_ten": 0.2, "at the cap that the reactants' meeting sets": ["ωB97M-V", "PBE0-D3(BJ)", "r²SCAN-D4"]}, "400 °C": {"log10_of_the_rate_per_s": {"ωB97M-V": 6.5, "PBE0-D3(BJ)": 6.6, "r²SCAN-D4": 6.9, "ωB97M(2)": 6.1}, "spread_across_methods_in_powers_of_ten": 0.8, "at the cap that the reactants' meeting sets": ["r²SCAN-D4"], "in_ωB97M-V": {"set_by": "the saddle", "ΔH_kJ_per_mol": -52, "log10_of_the_prefactor_of_exp(−ΔH/RT)_per_s": 2.4}}}, "species": [{"species": "In(OtBu)3", "name": "tris(tert-butoxo)indium", "formula": "C12H27InO3", "spin": "singlet", "starts_relaxed": {"by the learned potential": 48, "by DFT, until clearly higher": 1}, "in_PBE0-D3(BJ)": {"bonds_to_the_centre": [{"ligand": "OtBu", "count": 3, "distances_Å": {"In–O": 1.98}, "bond_order": 0.78, "relaxed_force_constant_N_per_m": 287, "ligand's_intrinsic_charge_e": -0.43}], "angles_degrees": {"O–In–O": [120]}, "centre's_charge_e": {"intrinsic": 1.28, "Bader": 1.81}, "dipole_moment_D": 0.01, "highest_filled_level_eV": -7.45, "orbital_gap_eV": 6.08, "zero_point_energy_kJ_per_mol": 986.5, "entropy_at_298_K_J_per_mol_K": 637, "strongest_harmonic_infrared_bands_[cm⁻¹,km/mol]": [[977, 414], [1215, 441], [1388, 125], [3107, 149], [3134, 240]], "atoms_Å": "In 0.000 0.000 0.000; C 0.188 1.139 -3.162; C 1.326 1.484 -2.210; C 2.648 1.540 -2.961; C 1.049 2.815 -1.521; O 1.476 0.457 -1.239; H -0.766 1.106 -2.625; H 0.369 0.166 -3.623; H 0.092 1.883 -3.955; H 3.462 1.764 -2.269; H 2.627 2.309 -3.736; H 2.853 0.577 -3.431; H 0.990 3.633 -2.243; H 0.094 2.780 -0.987; H 1.846 3.041 -0.810; C -3.227 -0.786 0.564; C -2.797 0.662 0.768; C -2.381 0.888 2.216; C -3.926 1.609 0.387; O -1.720 0.976 -0.104; H -4.095 -1.035 1.179; H -2.420 -1.469 0.846; H -3.487 -0.955 -0.483; H -1.573 0.202 2.494; H -3.211 0.711 2.902; H -2.036 1.915 2.350; H -4.807 1.440 1.009; H -4.203 1.460 -0.658; H -3.604 2.644 0.511; C 1.758 -2.869 0.137; C 1.471 -2.143 1.445; C 2.606 -1.182 1.774; C 1.278 -3.143 2.577; O 0.245 -1.431 1.346; H 2.665 -3.474 0.208; H 0.925 -3.527 -0.116; H 1.906 -2.152 -0.676; H 2.752 -0.467 0.958; H 3.550 -1.713 1.916; H 2.379 -0.634 2.690; H 2.178 -3.743 2.728; H 1.048 -2.618 3.505; H 0.448 -3.812 2.347"}}, {"species": "H2O", "name": "water", "formula": "H2O", "smiles": "O", "spin": "singlet"}, {"species": "In(OH)(OtBu)2", "name": "bis(tert-butoxo)(hydroxo)indium", "formula": "C8H19InO3", "spin": "singlet", "starts_relaxed": {"by the learned potential": 40, "by DFT, until clearly higher": 1}, "in_PBE0-D3(BJ)": {"bonds_to_the_centre": [{"ligand": "OH", "count": 1, "distances_Å": {"In–O": 1.982}, "bond_order": 0.8, "relaxed_force_constant_N_per_m": 297, "ligand's_intrinsic_charge_e": -0.47}, {"ligand": "OtBu", "count": 2, "distances_Å": {"In–O": 1.977}, "bond_order": 0.77, "relaxed_force_constant_N_per_m": 291, "ligand's_intrinsic_charge_e": -0.43}], "angles_degrees": {"O–In–O": [118, 121, 122]}, "centre's_charge_e": {"intrinsic": 1.33, "Bader": 1.82}, "dipole_moment_D": 0.62, "highest_filled_level_eV": -7.52, "orbital_gap_eV": 5.93, "zero_point_energy_kJ_per_mol": 692.2, "entropy_at_298_K_J_per_mol_K": 549, "strongest_harmonic_infrared_bands_[cm⁻¹,km/mol]": [[826, 99], [977, 245], [1215, 266], [3107, 100], [3135, 156]], "atoms_Å": "In 0.000 0.000 0.000; O 0.922 1.575 -0.773; H 0.307 2.220 -1.125; C 3.004 -1.417 -0.593; C 2.450 -1.474 0.825; C 2.938 -0.277 1.631; C 2.860 -2.773 1.503; O 1.028 -1.491 0.792; H 4.095 -1.465 -0.597; H 2.716 -0.481 -1.083; H 2.620 -2.255 -1.178; H 2.508 -0.301 2.634; H 2.651 0.660 1.143; H 4.026 -0.276 1.723; H 2.439 -2.820 2.509; H 3.947 -2.851 1.575; H 2.486 -3.626 0.935; C -2.411 -1.267 1.965; C -2.707 -1.115 0.478; C -2.342 -2.395 -0.263; C -4.175 -0.776 0.261; O -1.975 -0.019 -0.054; H -2.635 -0.335 2.488; H -3.008 -2.065 2.411; H -1.357 -1.519 2.124; H -2.517 -2.271 -1.333; H -2.936 -3.242 0.087; H -1.288 -2.646 -0.102; H -4.374 -0.644 -0.803; H -4.821 -1.568 0.642; H -4.423 0.155 0.774"}}, {"species": "tBuOH", "name": "tert-butanol", "formula": "C4H10O", "smiles": "CC(C)(C)O", "spin": "singlet"}], "run_times": ["search over shapes, conformers and spins, with the learned potential OrbMol-v2, 4 runs (3 to 43 atoms): 13 to 438 s each on 4 vCPUs (AMD EPYC).", "PBE0-D3(BJ) relaxations and vibrations, in the DFT code, 2 runs (31 to 43 atoms): 260 to 503 s each on 16 vCPUs (AMD EPYC).", "single points in four functionals, with PBE0's charges and bond orders, in the DFT code, 3 runs (31 to 46 atoms): 181 to 558 s each on 16 vCPUs (AMD EPYC).", "PBE0-D3(BJ) relaxations and vibrations, in the DFT code, 2 runs (3 to 15 atoms): 7 to 30 s each on 4 vCPUs (AMD EPYC).", "single points in four functionals, with PBE0's charges and bond orders, in the DFT code, 2 runs (3 to 15 atoms): 13 to 38 s each on 4 vCPUs (AMD EPYC).", "PBE0 single points without and with spin–orbit coupling, in the DFT code, 2 runs (43 to 46 atoms): 34 to 56 s each on 16 vCPUs (AMD EPYC).", "CCSD(T) in a triple-zeta basis, and MP2 in a quadruple-zeta one, in the DFT code, 2 runs (31 to 43 atoms): 68 to 175 s each on one H200.", "PBE0 single points without and with spin–orbit coupling, in the DFT code, 2 runs (3 to 15 atoms): 3 to 5 s each on 4 vCPUs (AMD EPYC).", "CCSD(T) in a triple-zeta basis, and MP2 in a quadruple-zeta one, in the DFT code (3 atoms): 3 s on 4 vCPUs (AMD EPYC).", "PBE0 single points without and with spin–orbit coupling, in the DFT code (31 atoms): 52 s on 8 vCPUs (AMD EPYC).", "CCSD(T) in a triple-zeta basis, and MP2 in a quadruple-zeta one, in the DFT code (15 atoms): 28 s on 16 vCPUs (AMD EPYC).", "search for the saddle point, with the learned potential OrbMol-v2 (46 atoms): 2,636 s on 4 vCPUs (AMD EPYC).", "PBE0-D3(BJ) saddle search and vibrations, in the DFT code (46 atoms): 799 s on 16 vCPUs (AMD EPYC)."]}